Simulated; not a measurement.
{"formula": "Ti3Cu4Al2", "space_group": "P-3m1", "property": "plasma frequency and Fermi velocity", "method": {"name": "r²SCAN", "program": "The DFT code and BoltzTraP2 26.3.1", "known_error": "In our tests on 28 metals, its plasma frequencies missed the measured ones by 13% in the median and were mostly too high, most of all in the magnets Fe and FeSn, at 1.7 and 2.6 times the measured."}, "notes": ["BoltzTraP2 interpolated the bands from 1693 irreducible k-points. The sums over the Fermi surface are at 300 K, without spin–orbit coupling. The plasma frequency is Drude's, unscreened. All electrons are taken to have one mean free path λ, which isn't calculated. Correlations that make electrons heavier are left out.", "These are the figures of the magnetic order that is given, and can change much with that order.", "The remaining notes are on the crystal's structure and ground state.", "r²SCAN can give a metal moments that are too large, or that the real one lacks, and can choose the wrong order."], "caution": "The crystal's structure or ground state is in some doubt; see the notes after the results.", "values": {"plasma_frequency_eV": 2.1, "rms_fermi_velocity_1e5_m_per_s": 2.75, "resistivity_times_mean_free_path_1e-16_ohm_m2": 34.0, "lowest_plasma_frequency_eV": 1.97, "highest_plasma_frequency_eV": 2.16, "resistivity_times_mean_free_path_along_best_axis_1e-16_ohm_m2": 31.7, "resistivity_times_mean_free_path_along_worst_axis_1e-16_ohm_m2": 39.8}, "structure": {"cell": {"a": 4.263, "c": 7.957}, "sites": [["Ti", "1a", 0, 0, 0], ["Ti", "2d", "1/3", "2/3", 0.4227], ["Cu", "2c", 0, 0, 0.3375], ["Cu", "2d", "1/3", "2/3", 0.0961], ["Al", "2d", "1/3", "2/3", 0.7782]], "relaxed_in": "r²SCAN", "starting_structure": "a calculated one from the Alexandria database"}, "ground_state": {"method": "r²SCAN", "program": "dft", "energy_above_hull_meV_per_atom": 27, "magnetic_order": "antiferromagnetic", "kind_of_order_is_decided_in_this_method": false}, "notes_on_the_results": {"notes": ["The plasma frequency is 2.16 eV in the ab plane and 1.97 along c, with a root mean square of 2.10. On their own k-mesh, these sums have 0.31 states per eV and atom at the Fermi level.", "The resistivity times λ is 31.7 × 10⁻¹⁶ Ω m² in the ab plane and 39.8 along c, with a harmonic mean of 34.0.", "The remaining notes are on the crystal's structure and ground state.", "The magnetic order is undecided, since the lowest states are too close to rank with confidence."]}, "run_times": {"this_property": ["r²SCAN single point with band energies, 14 runs (18 atoms, 450 k-points, spin-polarised): from 27 s (bands at 42 k-points) to 82 s (bands at 320 k-points) on 16 vCPUs (AMD EPYC), summing to 16 min.", "BoltzTraP2, band interpolation and Boltzmann transport, 5 runs (18 atoms, 12 bands): from 3 s (42 irreducible k-points) to 29 s (1,693 irreducible k-points) on 4 vCPUs (AMD EPYC), summing to 49 s.", "Together these used 4.4 vCPU-hours."]}}